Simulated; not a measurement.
{"formula": "Cu2(OH)3Cl", "space_group": "Pnma", "property": "refractive index and optical absorption", "method": {"name": "r²SCAN by independent particles, moved to HSE06's gap, without excitons, local fields, phonons or spin–orbit coupling", "program": "dft", "known_error": "We have no test on magnets, and in our tests on 54 other crystals with direct gaps over 1.2 eV, it missed the refractive index measured below the gap by 3% on average."}, "notes": ["The onsets share the error of HSE06's gap. In our tests on nine magnetic oxides of copper, HSE06's gap was always wider than the measured one, by 1.4 eV on average.", "Coordinates of k are in the reciprocal axes of the conventional cell.", "The remaining notes are on the crystal's structure and ground state.", "r²SCAN can choose the wrong magnetic order, or give one to a crystal that really has none."], "caution": "Some of these results are doubtful; see the notes after them.", "structure": {"cell": {"a": 6.015, "b": 6.902, "c": 9.066}, "sites": [["Cu", "4a", 0, 0, 0], ["Cu", "4c", 0.1865, 0.25, 0.2568], ["O", "4c", 0.144, 0.25, 0.9941], ["O", "8d", 0.0626, 0.5679, 0.7894], ["H", "4c", 0.2944, 0.25, 0.9545], ["H", "8d", 0.0765, 0.0459, 0.7253], ["Cl", "4c", 0.1408, 0.25, 0.5617]], "relaxed_in": "r²SCAN", "starting_structure": "a measured one from the Crystallography Open Database"}, "values": {"refractive_index_at_long_wavelengths": 1.82, "electronic_permittivity": 3.31, "refractive_index_at_589_nm": 1.86, "refractive_index_at_589_nm_by_polarisation": {"along a": 1.85, "along b": 1.92, "along c": 1.82}, "birefringence_at_long_wavelengths": 0.083, "birefringence_at_589_nm": 0.1, "abbe_number": 25, "onset_of_direct_absorption_at_1_per_μm_eV": 3.82, "onset_above_band_gap_eV": 0.11, "onset_of_direct_absorption_at_10_per_μm_eV": 4.41, "direct_absorption_at_589_nm_per_μm": 0, "efficiency_of_an_ideal_solar_cell_0.5_μm_thick_by_direct_absorption_percent": 0.2}, "measured": ["Measured: refractive index 1.86 (atacamite, at 589 nm, single listed value).", "Measured: refractive index 1.86 (atacamite, at 589 nm).", "Measured: refractive index 1.86 (atacamite, at 589 nm, single value).", "Measured: size of the birefringence 0.05 (atacamite, at 589 nm).", "Measured: size of the birefringence 0.049 (atacamite, at 589 nm, gamma minus alpha).", "Measured: size of the birefringence 0.047 (atacamite, single crystal, at 589 nm)."], "ground_state": {"method": "r²SCAN", "program": "dft", "energy_above_hull_meV_per_atom": 0, "magnetic_order": "antiferromagnetic"}, "notes_on_the_results": {"notes": ["Every transition is moved up by 2.64 eV, which makes the least direct gap 3.79 eV, as in HSE06. The band gap in HSE06 is 3.71 eV, and without phonons nothing is absorbed between the two.", "The transition across r²SCAN's least direct gap, at a point near k = (0.5, 0, 0.37), is forbidden or nearly so: its Kane energy 2|p|²/m is under 0.01 eV. No transition at that point up to 3.0 eV higher has a mean Kane energy of 1 eV.", "The polarisations' onsets lie close together: their spread, from where one reaches 1 per μm to where all do, is 0.06 eV.", "Up to 11 eV, the mean ε₂, smoothed by 0.1 eV, has peaks of 2.7 at 4.8 eV, 1.9 at 5.2 eV and 1.9 at 5.9 eV.", "The shift exceeds the gap that it corrects, so the strength of the absorption near the edge is uncertain. Where that absorption is strong, the index is uncertain too, even at long wavelengths. In a magnet one shift for all transitions is crude, and those within an ion's own shell, which colour many such crystals, are missing. Its magnetic order, with its orbitals, has less symmetry than the given structure, and so adds to any difference between polarisations. Domains, or warmth, would average that part out.", "The remaining notes are on the crystal's structure and ground state.", "In its magnetic order, a distortion shifts atoms by up to 0.02 Å, which is averaged out in the structure that is given.", "Without a U, the gap in r²SCAN of a compound with moments on an open d shell can be several times too narrow."]}, "run_times": {"this_property": ["HSE06 single point with band energies (36 atoms, 24 k-points, bands at 6 k-points, spin-polarised): 3.1 min on 16 vCPUs (Intel Xeon).", "r²SCAN single point with independent-particle optics (36 atoms, 96 k-points, 48-point k-mesh for the optics, 222 bands, k·p interpolation between the k-points, spin-polarised): 2.0 min on 16 vCPUs (Intel Xeon).", "r²SCAN single point with independent-particle optics (36 atoms, 96 k-points, 1 k-point for the optics, 44 empty bands, spin-polarised): 2.5 min on 16 vCPUs (Intel Xeon).", "Together these used 2.0 vCPU-hours."]}}